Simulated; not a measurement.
{"formula": "Ca3Ga2P4", "space_group": "C2/c", "property": "spin–orbit splittings at the band edges", "method": {"name": "r²SCAN with spin–orbit coupling", "program": "dft", "known_error": "In our tests on 11 semiconductors with no atom heavier than tellurium, r²SCAN's split-off energies were typically 5% under the measured ones (in Carrier and Wei, arXiv:cond-mat/0403409), while its gaps are usually too narrow, and its spin splittings have had only one test against measurement (Sakano et al., arXiv:1205.3005)."}, "notes": ["The bands, and so the gap, were made self-consistent with spin–orbit coupling, with no atom moved.", "The crystal has an inversion, which with time reversal keeps every level twofold, so no band's spins are split.", "Coordinates of k are in the reciprocal axes of the conventional cell.", "The remaining notes are on the crystal's structure and ground state.", "The gap in r²SCAN is typically 20 to 30% too narrow, by our tests."], "structure": {"cell": {"a": 12.619, "b": 9.853, "c": 6.451, "beta": 91.01}, "sites": [["Ca", "4e", 0, 0.1005, 0.25], ["Ca", "8f", 0.1215, 0.3728, 0.9758], ["Ga", "8f", 0.2026, 0.1214, 0.5917], ["P", "8f", 0.114, 0.328, 0.4786], ["P", "8f", 0.1538, 0.0879, 0.938]], "relaxed_in": "r²SCAN", "starting_structure": "a calculated one from the Materials Project"}, "values": {"r²SCAN_gap_without_the_coupling_eV": 1.31, "r²SCAN_gap_with_the_coupling_eV": 1.3, "valence_top_at": "Γ", "conduction_bottom_at": "near k = (0.35, 0, −0.02)", "valence_spin_splitting_meV": 0, "valence_spin_splitting_coefficient_α_eV_Å": 0, "conduction_spin_splitting_meV": 0, "conduction_spin_splitting_coefficient_α_eV_Å": 0}, "ground_state": {"method": "r²SCAN", "program": "dft", "energy_above_hull_meV_per_atom": 0, "magnetic_order": "none"}, "notes_on_the_results": {"notes": ["Without the coupling, neither edge is a threefold level that lies clear of the other bands, so no split-off energy is given."]}, "run_times": {"this_property": ["r²SCAN+SOC single point with band energies (18 atoms, 24 k-points, with a search for the band edges): 14 min on 16 vCPUs (AMD EPYC)."]}}